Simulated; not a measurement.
{"material": "Ta₂Si on 3C-SiC(110)", "family": "contacts to silicon carbide", "design": {"semiconductor": "3C-SiC", "face": "(110)", "contact": "Ta2Si"}, "name": "Ta₂Si on 3C-SiC(110)", "semiconductor": "3C-SiC", "semiconductor_face": "(110)", "contact": "Ta2Si", "contact_structure": "CuAl₂ type", "contact_space_group": "I4/mcm", "spin": "none, so any magnetic order is left out", "terminating_element": null, "segregated_element": null, "method": "Periodic cells of alternating semiconductor and contact, each with two interfaces and its own orientation of the contact, which takes the strain. The learned potential PET-MAD chose each cell's endings and arrangement. Our DFT code then relaxed all but the semiconductor's middle in r²SCAN (PAW, 480 eV). A barrier joins r²SCAN's Fermi level to the bulk's HSE06 band edges through the electrostatic potential in that middle, with spin–orbit coupling in the valence edge. It and the interface energy are means of the cell's two interfaces. The interface energy is against the bulk semiconductor and the strained contact, whose strain energy is the learned potential's, at the chemical potentials given, which are in the middle of any range that is left free, and against the pure element for any added atoms. That with no reservoir has each cell at the potentials that favour it least, of those that the two crystals allow. A relaxation has settled once its forces are under 0.12 eV/Å and the next step promises under 0.03 eV, or once they are under 0.35 eV/Å and two steps have gained under 0.03 eV.", "check_against_measurements": {"summary": "This method failed its comparison with measurements on such contacts. Against 8 published barriers of cleanly laid or reacted contacts on bare 6H-SiC, it was 0.39 eV off (root mean square), and 0.18 eV too high on average. Seven more, on oxygen-covered 3C-SiC, were 0.71 eV too low. Over all 15, the difference between two contacts was 0.51 eV off, which is worse than the 0.41 eV of predicting none, and had the right sign in only 12 of 23 pairs that differ by 0.2 eV or more. Most compounds, and interface energies, are unchecked. The calculated gaps are 0.11 to 0.14 eV under the measured ones in Hara's thesis (Kyoto University). So these values are this method's, and aren't known to be a real contact's.", "properties": {}}, "notes": ["every interface is clean and at 0 K; the search lets the outer 3 to 4 Å of each crystal mix, which for a reactive metal can take up most or all of the contact, as that may be only 11 Å thick", "the search is short and can miss the lowest arrangement, and the barriers have no image lowering or band bending", "the k-mesh is shifted to leave out the zone's centre, so states at a band's very edge aren't sampled; a negative barrier means that the Fermi level lies in the band, and its size is rough", "VASP supplied the band edges' small steps from the k-mesh to the true extrema, and the spin–orbit shift"], "electron_barrier_eV": 0.54, "hole_barrier_eV": 1.68, "hse06_band_gap_eV": 2.22, "interface_energy_J_per_m2": 2.79, "interface_energy_with_no_reservoir_J_per_m2": 2.85, "values_are": "means over the cells", "cells_without_a_result": 0, "barrier_standard_error_eV": 0.16, "barrier_standard_error_is": "from the 0.27 eV by which such a contact's cells usually scatter", "chemical_potentials_against_the_elements_eV": {"Si": -0.36, "C": -0.36, "Ta": -0.74}, "cells": [{"contact_face": "(301)", "contact_strains_percent": [6.4, -0.1], "area_angstrom2": 53.6, "formula": "C52Si65Ta28", "electron_barrier_eV": 0.57, "hole_barrier_eV": 1.65, "interface_energy_J_per_m2": 2.85, "rough_electron_barriers_at_the_semiconductors_upper_and_lower_faces_from_the_field_in_its_middle_eV": [0.47, 0.67], "k_mesh": [6, 4, 1], "largest_force_eV_per_angstrom": 0.048, "relaxation_settled": true, "thickest_mixed_layer_angstrom": 0.0, "contact_atoms": 42, "contact_atoms_over_3.6_angstrom_from_the_semiconductors": 27, "structure_from_the_learned_potential": {"lattice_angstrom": [[-6.157, 0.0, 0.0], [-3.079, -8.707, 0.0], [-1.304, -2.17, 33.172]], "species": ["Ta", "Ta", "Si", "Ta", "Ta", "Si", "Ta", "Ta", "Si", "Ta", "Ta", "C", "Si", "C", "Si", "C", "Si", "C", "C", "C", "Si", "Si", "C", "Si", "Si", "C", "Si", "C", "Si", "C", "Si", "C", "Si", "C", "Si", "C", "Si", "C", "Si", "C", "Si", "C", "Si", "C", "Si", "C", "Si", "C", "Si", "C", "Si", "C", "Si", "C", "Si", "C", "Si", "C", "Si", "C", "Si", "C", "Si", "C", "Si", "C", "Si", "C", "Si", "C", "Si", "C", "Si", "C", "Si", "C", "Si", "C", "Si", "C", "Si", "C", "Si", "C", "Si", "C", "Si", "C", "Si", "C", "Si", "Si", "Si", "C", "Si", "C", "C", "C", "C", "Si", "C", "C", "Si", "C", "Si", "Si", "Si", "C", "Si", "Si", "Si", "C", "C", "C", "Si", "Ta", "Ta", "Si", "Ta", "Ta", "Si", "Ta", "Ta", "Si", "Ta", "Ta", "Si", "Ta", "Ta", "Si", "Ta", "Ta", "Si", "Ta", "Ta", "Si", "Ta", "Ta", "Si", "Ta", "Ta", "Si", "Ta", "Ta", "Si"], "cartesian_positions_angstrom": [[-4.694, -8.345, -12.188], [-3.594, -5.392, -12.171], [-5.669, -3.812, -11.748], [-3.601, -2.108, -11.277], [-7.846, -7.733, -11.207], [-5.695, -6.27, -10.82], [-6.536, -1.647, -10.413], [-1.627, -4.511, -10.262], [-2.834, 0.011, -9.837], [-4.632, -4.384, -9.41], [-3.829, -7.266, -9.28], [-6.354, -5.261, -8.562], [-7.594, -6.628, -8.536], [-2.972, -5.368, -8.52], [-4.7, -1.976, -8.45], [-6.324, -0.982, -8.421], [-1.688, -2.234, -8.361], [-3.128, -1.07, -8.332], [-4.656, -3.299, -7.021], [-4.576, -7.6, -6.981], [-3.064, -4.399, -6.933], [-6.22, -4.365, -6.924], [-7.67, -7.624, -6.909], [-3.1, -8.678, -6.874], [-6.101, -8.641, -6.877], [-1.576, -3.278, -6.844], [-7.695, -6.524, -5.385], [-6.147, -1.106, -5.376], [-4.611, -6.54, -5.447], [-3.081, -1.091, -5.377], [-4.614, -2.185, -5.408], [-6.154, -5.444, -5.398], [-1.545, -2.162, -5.352], [-3.087, -5.444, -5.387], [-6.157, -4.354, -3.848], [-7.696, -7.619, -3.848], [-3.079, -4.354, -3.848], [-4.618, -7.619, -3.848], [-3.079, 0.0, -3.848], [-4.618, -3.265, -3.848], [0.0, 0.0, -3.848], [-1.539, -3.265, -3.848], [-4.618, -2.177, -2.309], [-6.157, -5.442, -2.309], [-1.539, -2.177, -2.309], [-3.079, -5.442, -2.309], [-4.618, -6.531, -2.309], [-3.079, -1.088, -2.309], [-7.696, -6.531, -2.309], [-6.157, -1.088, -2.309], [-3.079, 0.0, -0.77], [-4.618, -3.265, -0.77], [0.0, 0.0, -0.77], [-1.539, -3.265, -0.77], [-3.079, -4.354, -0.77], [-4.618, -7.619, -0.77], [-6.157, -4.354, -0.77], [-7.696, -7.619, -0.77], [-4.618, -6.531, 0.77], [-3.079, -1.088, 0.77], [-7.696, -6.531, 0.77], [-6.157, -1.088, 0.77], [-1.539, -2.177, 0.77], [-3.079, -5.442, 0.77], [-4.618, -2.177, 0.77], [-6.157, -5.442, 0.77], [-3.079, -4.354, 2.309], [-4.618, -7.619, 2.309], [-6.157, -4.354, 2.309], [-7.696, -7.619, 2.309], [0.0, 0.0, 2.309], [-1.539, -3.265, 2.309], [-3.079, 0.0, 2.309], [-4.618, -3.265, 2.309], [-1.539, -2.177, 3.848], [-3.079, -5.442, 3.848], [-4.618, -2.177, 3.848], [-6.157, -5.442, 3.848], [-7.696, -6.531, 3.848], [-6.157, -1.088, 3.848], [-4.618, -6.531, 3.848], [-3.079, -1.088, 3.848], [-0.002, 0.003, 5.39], [-1.539, -3.266, 5.393], [-3.077, -0.0, 5.397], [-4.618, -3.269, 5.372], [-6.157, -4.36, 5.398], [-7.694, -7.627, 5.385], [-3.077, -4.359, 5.382], [-4.62, -7.618, 5.399], [-4.618, -2.17, 6.889], [-1.543, -2.164, 6.925], [-7.689, -6.548, 6.919], [-3.065, -5.47, 6.913], [-4.62, -6.541, 6.947], [-6.16, -1.08, 6.937], [-6.164, -5.45, 6.958], [-3.082, -1.076, 6.96], [-4.601, -3.327, 8.351], [-3.051, -4.351, 8.407], [-1.551, -3.231, 8.467], [-7.698, -7.644, 8.476], [-6.187, -4.341, 8.509], [-4.621, -7.642, 8.522], [-6.147, -0.036, 8.52], [-6.157, -8.72, 8.548], [-4.511, -2.262, 9.836], [-3.107, -5.412, 9.949], [-7.703, -6.51, 9.972], [-4.68, -6.47, 9.997], [-1.551, -2.108, 10.012], [-6.042, -1.168, 10.036], [-6.222, -5.351, 10.1], [-3.127, -1.084, 10.108], [-3.749, -4.352, 11.372], [-4.821, -0.106, 11.647], [-6.014, -3.12, 11.688], [-3.953, -7.234, 12.091], [-2.889, -2.226, 12.358], [-7.83, -5.574, 12.396], [-0.796, -0.871, 12.97], [-5.975, -7.98, 13.566], [-4.836, -5.103, 13.586], [-7.024, -3.432, 13.93], [-4.905, -1.788, 14.336], [-2.874, -7.56, 14.438], [-6.982, -5.88, 14.882], [-2.904, -4.25, 15.322], [-1.784, -1.324, 15.379], [-6.983, -8.423, 15.851], [-4.885, -6.771, 16.237], [-5.971, -3.821, 16.317], [-3.902, -2.161, 16.732], [-5.991, -0.518, 17.196], [-7.96, -6.316, 17.264], [-3.887, -4.677, 17.697], [-1.821, -3.014, 18.109], [-2.903, -0.097, 18.209], [-3.904, -7.131, 18.634], [-5.983, -5.501, 19.051], [-4.857, -2.573, 19.134], [-0.834, -0.947, 19.571], [-7.981, -7.999, 19.986], [-2.915, -5.051, 20.107], [-6.931, -3.37, 20.454]]}, "structure_relaxed_in_r2scan": {"lattice_angstrom": [[-6.157, 0.0, 0.0], [-3.079, -8.707, 0.0], [-1.238, -2.332, 33.231]], "species": ["Ta", "Ta", "Si", "Ta", "Ta", "Si", "Ta", "Ta", "Si", "Ta", "Ta", "C", "Si", "C", "Si", "C", "Si", "C", "C", "C", "Si", "Si", "C", "Si", "Si", "C", "Si", "C", "Si", "C", "Si", "C", "Si", "C", "Si", "C", "Si", "C", "Si", "C", "Si", "C", "Si", "C", "Si", "C", "Si", "C", "Si", "C", "Si", "C", "Si", "C", "Si", "C", "Si", "C", "Si", "C", "Si", "C", "Si", "C", "Si", "C", "Si", "C", "Si", "C", "Si", "C", "Si", "C", "Si", "C", "Si", "C", "Si", "C", "Si", "C", "Si", "C", "Si", "C", "Si", "C", "Si", "C", "Si", "Si", "Si", "C", "Si", "C", "C", "C", "C", "Si", "C", "C", "Si", "C", "Si", "Si", "Si", "C", "Si", "Si", "Si", "C", "C", "C", "Si", "Ta", "Ta", "Si", "Ta", "Ta", "Si", "Ta", "Ta", "Si", "Ta", "Ta", "Si", "Ta", "Ta", "Si", "Ta", "Ta", "Si", "Ta", "Ta", "Si", "Ta", "Ta", "Si", "Ta", "Ta", "Si", "Ta", "Ta", "Si"], "cartesian_positions_angstrom": [[-4.673, -8.328, -12.185], [-3.607, -5.401, -12.226], [-5.7, -3.838, -11.776], [-3.676, -2.128, -11.364], [-7.87, -7.758, -11.224], [-5.758, -6.255, -10.882], [-6.531, -1.705, -10.437], [-1.662, -4.478, -10.268], [-2.846, -0.029, -9.865], [-4.707, -4.38, -9.42], [-3.856, -7.176, -9.363], [-6.34, -5.312, -8.537], [-7.618, -6.632, -8.542], [-2.982, -5.327, -8.538], [-4.666, -1.971, -8.467], [-6.294, -0.998, -8.438], [-1.662, -2.236, -8.35], [-3.091, -1.067, -8.318], [-4.65, -3.292, -7.019], [-4.574, -7.605, -6.972], [-3.068, -4.389, -6.93], [-6.22, -4.371, -6.92], [-7.677, -7.621, -6.918], [-3.102, -8.68, -6.891], [-6.102, -8.642, -6.873], [-1.57, -3.279, -6.841], [-7.696, -6.524, -5.392], [-6.144, -1.102, -5.38], [-4.609, -6.54, -5.445], [-3.083, -1.088, -5.372], [-4.616, -2.18, -5.402], [-6.153, -5.444, -5.39], [-1.543, -2.161, -5.354], [-3.086, -5.441, -5.386], [-6.157, -4.354, -3.848], [-7.696, -7.619, -3.848], [-3.079, -4.354, -3.848], [-4.618, -7.619, -3.848], [-3.079, 0.0, -3.848], [-4.618, -3.265, -3.848], [0.0, 0.0, -3.848], [-1.539, -3.265, -3.848], [-4.618, -2.177, -2.309], [-6.157, -5.442, -2.309], [-1.539, -2.177, -2.309], [-3.079, -5.442, -2.309], [-4.618, -6.531, -2.309], [-3.079, -1.088, -2.309], [-7.696, -6.531, -2.309], [-6.157, -1.088, -2.309], [-3.079, 0.0, -0.77], [-4.618, -3.265, -0.77], [0.0, 0.0, -0.77], [-1.539, -3.265, -0.77], [-3.079, -4.354, -0.77], [-4.618, -7.619, -0.77], [-6.157, -4.354, -0.77], [-7.696, -7.619, -0.77], [-4.618, -6.531, 0.77], [-3.079, -1.088, 0.77], [-7.696, -6.531, 0.77], [-6.157, -1.088, 0.77], [-1.539, -2.177, 0.77], [-3.079, -5.442, 0.77], [-4.618, -2.177, 0.77], [-6.157, -5.442, 0.77], [-3.079, -4.354, 2.309], [-4.618, -7.619, 2.309], [-6.157, -4.354, 2.309], [-7.696, -7.619, 2.309], [0.0, 0.0, 2.309], [-1.539, -3.265, 2.309], [-3.079, 0.0, 2.309], [-4.618, -3.265, 2.309], [-1.539, -2.177, 3.848], [-3.079, -5.442, 3.848], [-4.618, -2.177, 3.848], [-6.157, -5.442, 3.848], [-7.696, -6.531, 3.848], [-6.157, -1.088, 3.848], [-4.618, -6.531, 3.848], [-3.079, -1.088, 3.848], [-0.001, 0.003, 5.394], [-1.541, -3.263, 5.396], [-3.076, -0.0, 5.399], [-4.618, -3.269, 5.369], [-6.158, -4.361, 5.401], [-7.692, -7.624, 5.388], [-3.077, -4.36, 5.379], [-4.619, -7.617, 5.396], [-4.619, -2.168, 6.887], [-1.541, -2.156, 6.929], [-7.69, -6.549, 6.93], [-3.064, -5.468, 6.903], [-4.615, -6.55, 6.953], [-6.157, -1.078, 6.938], [-6.159, -5.454, 6.96], [-3.085, -1.072, 6.957], [-4.601, -3.313, 8.342], [-3.06, -4.337, 8.382], [-1.548, -3.225, 8.47], [-7.706, -7.643, 8.498], [-6.18, -4.341, 8.516], [-4.616, -7.654, 8.525], [-6.142, -0.056, 8.538], [-6.158, -8.715, 8.551], [-4.482, -2.267, 9.836], [-3.14, -5.382, 9.896], [-7.738, -6.475, 9.989], [-4.668, -6.47, 10.0], [-1.557, -2.115, 10.024], [-6.012, -1.212, 10.065], [-6.225, -5.364, 10.095], [-3.116, -1.072, 10.114], [-3.664, -4.351, 11.376], [-4.795, -0.097, 11.696], [-5.956, -3.028, 11.718], [-3.929, -7.212, 12.105], [-2.85, -2.194, 12.408], [-7.672, -5.603, 12.461], [-0.774, -0.819, 13.019], [-5.993, -7.96, 13.61], [-4.795, -5.104, 13.601], [-6.951, -3.436, 13.972], [-4.871, -1.798, 14.39], [-2.781, -7.558, 14.496], [-6.941, -5.846, 14.937], [-2.857, -4.227, 15.38], [-1.73, -1.37, 15.392], [-6.918, -8.49, 15.907], [-4.874, -6.796, 16.264], [-5.881, -3.849, 16.376], [-3.853, -2.179, 16.778], [-5.938, -0.566, 17.261], [-7.928, -6.415, 17.255], [-3.831, -4.784, 17.728], [-1.807, -3.114, 18.126], [-2.812, -0.189, 18.252], [-3.877, -7.199, 18.645], [-5.934, -5.577, 19.119], [-4.805, -2.718, 19.132], [-0.772, -1.11, 19.598], [-7.981, -8.135, 19.98], [-2.836, -5.191, 20.137], [-6.897, -3.486, 20.47]]}}, {"contact_face": "(110)", "contact_strains_percent": [6.8, -5.1], "area_angstrom2": 67.0, "formula": "C70Si88Ta42", "electron_barrier_eV": 0.57, "hole_barrier_eV": 1.65, "interface_energy_J_per_m2": 2.81, "k_mesh": [6, 2, 1], "largest_force_eV_per_angstrom": 0.057, "relaxation_settled": true, "thickest_mixed_layer_angstrom": 0.0, "contact_atoms": 60, "contact_atoms_over_3.6_angstrom_from_the_semiconductors": 42, "structure_from_the_learned_potential": {"lattice_angstrom": [[3.079, 4.354, 0.0], [-9.236, 8.707, 0.0], [-5.137, 2.172, 36.815]], "species": ["Ta", "Ta", "Ta", "Si", "Si", "Si", "Si", "Si", "Si", "Ta", "Ta", "Ta", "Ta", "Ta", "Ta", "Ta", "Ta", "Ta", "Si", "C", "C", "Si", "C", "C", "Si", "Si", "C", "Si", "C", "Si", "Si", "Si", "C", "Si", "C", "C", "Si", "C", "C", "Si", "C", "C", "C", "Si", "C", "Si", "Si", "Si", "Si", "C", "Si", "C", "Si", "C", "Si", "C", "Si", "C", "Si", "C", "Si", "C", "Si", "C", "Si", "C", "Si", "C", "Si", "C", "Si", "C", "Si", "C", "Si", "C", "Si", "C", "Si", "C", "Si", "C", "Si", "C", "Si", "C", "Si", "C", "Si", "C", "Si", "C", "Si", "C", "Si", "C", "Si", "C", "Si", "C", "Si", "C", "Si", "C", "Si", "C", "Si", "C", "Si", "C", "Si", "C", "Si", "C", "Si", "C", "Si", "C", "Si", "C", "Si", "C", "Si", "C", "Si", "C", "Si", "C", "Si", "Si", "Si", "C", "Si", "C", "C", "C", "Si", "C", "C", "Si", "C", "C", "Si", "C", "Si", "Si", "Si", "C", "Si", "C", "Si", "Si", "C", "C", "Si", "C", "C", "Si", "Ta", "Ta", "Ta", "Ta", "Ta", "Ta", "Ta", "Ta", "Ta", "Si", "Si", "Si", "Si", "Si", "Si", "Ta", "Ta", "Ta", "Ta", "Ta", "Ta", "Ta", "Ta", "Ta", "Ta", "Ta", "Ta", "Si", "Si", "Si", "Si", "Si", "Si", "Ta", "Ta", "Ta", "Ta", "Ta", "Ta", "Ta", "Ta", "Ta"], "cartesian_positions_angstrom": [[-4.38, 8.062, -14.843], [-2.282, 3.73, -14.842], [-6.399, 12.453, -14.818], [-0.708, 5.924, -14.11], [-7.903, 10.253, -14.08], [-5.925, 5.844, -14.079], [-5.423, 10.266, -14.05], [-3.373, 5.861, -14.04], [-1.313, 1.543, -14.033], [-1.843, 8.025, -13.155], [-6.886, 8.046, -13.148], [0.262, 3.704, -13.113], [-4.344, 9.232, -12.048], [-1.971, 5.031, -12.038], [-0.02, 0.792, -12.014], [-4.614, 6.402, -11.849], [0.599, 6.608, -11.842], [-6.646, 10.952, -11.831], [0.034, 4.328, -10.171], [-7.731, 9.767, -10.105], [1.572, 5.479, -10.091], [-6.185, 8.64, -10.094], [-4.696, 9.824, -10.014], [-1.483, 5.476, -10.009], [-3.023, 8.749, -9.966], [-3.126, 4.378, -9.931], [-4.612, 5.492, -9.891], [-6.188, 12.988, -9.811], [0.014, 3.262, -8.557], [-1.521, 2.18, -8.528], [1.508, 2.128, -8.518], [-1.527, 6.526, -8.485], [-6.177, 7.606, -8.487], [-4.62, 10.849, -8.472], [-3.068, 7.627, -8.459], [-3.062, 3.255, -8.445], [-4.616, 6.56, -8.422], [-6.176, 11.898, -8.371], [1.545, 5.449, -6.962], [0.007, 4.355, -6.975], [-7.715, 9.783, -6.946], [-1.533, 5.444, -6.941], [-4.617, 9.781, -6.928], [-6.169, 8.705, -6.94], [-4.61, 5.453, -6.901], [-3.064, 8.714, -6.911], [-3.072, 4.361, -6.913], [-0.013, -0.01, -6.886], [-4.618, 10.879, -5.387], [-6.161, 7.62, -5.396], [-1.532, 6.527, -5.389], [-3.074, 3.264, -5.388], [-4.616, 6.537, -5.374], [-3.072, 7.617, -5.385], [-7.704, 10.88, -5.395], [-6.163, 11.962, -5.372], [-1.538, 2.176, -5.401], [0.0, 3.27, -5.417], [-6.157, 8.708, -3.848], [-4.618, 9.796, -3.848], [-3.079, 4.354, -3.848], [-1.539, 5.442, -3.848], [-3.079, 8.708, -3.848], [-4.618, 5.442, -3.848], [-9.236, 8.708, -3.848], [-7.696, 9.796, -3.848], [0.0, 4.354, -3.848], [1.539, 5.442, -3.848], [-4.618, 10.884, -2.309], [-6.157, 7.619, -2.309], [-1.539, 6.531, -2.309], [-3.079, 3.265, -2.309], [-4.618, 6.531, -2.309], [-3.079, 7.619, -2.309], [-7.696, 10.884, -2.309], [-6.157, 11.973, -2.309], [-1.539, 2.177, -2.309], [0.0, 3.265, -2.309], [-6.157, 8.708, -0.77], [-4.618, 9.796, -0.77], [-3.079, 4.354, -0.77], [-1.539, 5.442, -0.77], [-3.079, 8.708, -0.77], [-4.618, 5.442, -0.77], [-9.236, 8.708, -0.77], [-7.696, 9.796, -0.77], [0.0, 4.354, -0.77], [1.539, 5.442, -0.77], [-4.618, 10.884, 0.77], [-6.157, 7.619, 0.77], [-1.539, 6.531, 0.77], [-3.079, 3.265, 0.77], [-4.618, 6.531, 0.77], [-3.079, 7.619, 0.77], [-7.696, 10.884, 0.77], [-6.157, 11.973, 0.77], [-1.539, 2.177, 0.77], [0.0, 3.265, 0.77], [-6.157, 8.708, 2.309], [-4.618, 9.796, 2.309], [-3.079, 4.354, 2.309], [-1.539, 5.442, 2.309], [-3.079, 8.708, 2.309], [-4.618, 5.442, 2.309], [-9.236, 8.708, 2.309], [-7.696, 9.796, 2.309], [0.0, 4.354, 2.309], [1.539, 5.442, 2.309], [-4.618, 10.884, 3.848], [-6.157, 7.619, 3.848], [-1.539, 6.531, 3.848], [-3.079, 3.265, 3.848], [-4.618, 6.531, 3.848], [-3.079, 7.619, 3.848], [-7.696, 10.884, 3.848], [-6.157, 11.973, 3.848], [-1.539, 2.177, 3.848], [0.0, 3.265, 3.848], [-6.156, 8.707, 5.401], [-4.618, 9.8, 5.416], [-3.079, 4.348, 5.387], [-1.543, 5.443, 5.396], [-3.086, 8.703, 5.396], [-4.623, 5.431, 5.371], [-9.229, 8.704, 5.39], [-7.692, 9.794, 5.386], [0.002, 4.359, 5.374], [1.546, 5.439, 5.384], [-4.631, 6.52, 6.886], [1.545, 2.183, 6.912], [-1.526, 2.181, 6.911], [0.007, 3.274, 6.9], [-1.551, 6.527, 6.94], [-3.078, 3.249, 6.927], [-6.15, 11.972, 6.941], [-3.097, 7.605, 6.945], [-4.61, 10.884, 6.976], [-6.152, 7.625, 6.96], [-4.637, 5.365, 8.369], [0.001, 4.378, 8.422], [-7.68, 9.783, 8.441], [1.549, 5.446, 8.456], [-3.08, 4.317, 8.471], [-1.558, 5.427, 8.486], [-9.223, 8.7, 8.485], [-3.109, 8.657, 8.519], [-6.138, 8.709, 8.528], [-4.604, 9.79, 8.557], [-4.646, 6.458, 9.808], [0.005, 3.309, 9.893], [1.493, 2.198, 9.927], [-1.487, 2.214, 9.963], [-6.099, 12.006, 10.013], [-3.154, 3.291, 10.014], [-1.565, 6.461, 10.094], [-6.125, 7.653, 10.091], [-3.11, 7.588, 10.106], [-4.584, 10.852, 10.175], [-2.027, 8.785, 11.835], [-7.099, 8.785, 11.839], [0.007, 4.236, 11.848], [-4.637, 7.325, 12.011], [-6.588, 11.562, 12.037], [-2.803, 2.712, 12.047], [-4.356, 10.232, 13.111], [-2.268, 5.871, 13.147], [-0.308, 1.491, 13.153], [-5.934, 8.072, 14.031], [1.238, 3.681, 14.039], [-3.884, 3.736, 14.054], [-1.309, 3.668, 14.079], [-3.288, 8.075, 14.081], [-8.407, 8.099, 14.108], [-4.862, 5.923, 14.821], [-6.903, 10.26, 14.842], [0.237, 5.885, 14.846], [-7.226, 7.241, 16.228], [-0.062, 2.881, 16.229], [-2.105, 7.244, 16.227], [2.61, 4.488, 16.235], [-2.514, 4.49, 16.236], [-4.562, 8.849, 16.221], [-6.934, 10.214, 17.616], [0.246, 5.86, 17.62], [-4.871, 5.868, 17.611], [-8.473, 8.037, 18.378], [-1.291, 3.685, 18.385], [-3.333, 8.047, 18.378], [1.273, 3.682, 18.432], [-3.853, 3.69, 18.438], [-5.898, 8.043, 18.433], [-0.266, 1.503, 19.199], [-2.31, 5.868, 19.206], [-4.362, 10.22, 19.198], [-6.732, 11.587, 20.584], [-2.622, 2.887, 20.589], [-4.661, 7.242, 20.582], [0.049, 4.486, 20.58], [-1.999, 8.849, 20.592], [-7.14, 8.841, 20.575]]}, "structure_relaxed_in_r2scan": {"lattice_angstrom": [[3.079, 4.354, 0.0], [-9.236, 8.707, 0.0], [-5.134, 2.183, 36.767]], "species": ["Ta", "Ta", "Ta", "Si", "Si", "Si", "Si", "Si", "Si", "Ta", "Ta", "Ta", "Ta", "Ta", "Ta", "Ta", "Ta", "Ta", "Si", "C", "C", "Si", "C", "C", "Si", "Si", "C", "Si", "C", "Si", "Si", "Si", "C", "Si", "C", "C", "Si", "C", "C", "Si", "C", "C", "C", "Si", "C", "Si", "Si", "Si", "Si", "C", "Si", "C", "Si", "C", "Si", "C", "Si", "C", "Si", "C", "Si", "C", "Si", "C", "Si", "C", "Si", "C", "Si", "C", "Si", "C", "Si", "C", "Si", "C", "Si", "C", "Si", "C", "Si", "C", "Si", "C", "Si", "C", "Si", "C", "Si", "C", "Si", "C", "Si", "C", "Si", "C", "Si", "C", "Si", "C", "Si", "C", "Si", "C", "Si", "C", "Si", "C", "Si", "C", "Si", "C", "Si", "C", "Si", "C", "Si", "C", "Si", "C", "Si", "C", "Si", "C", "Si", "C", "Si", "C", "Si", "Si", "Si", "C", "Si", "C", "C", "C", "Si", "C", "C", "Si", "C", "C", "Si", "C", "Si", "Si", "Si", "C", "Si", "C", "Si", "Si", "C", "C", "Si", "C", "C", "Si", "Ta", "Ta", "Ta", "Ta", "Ta", "Ta", "Ta", "Ta", "Ta", "Si", "Si", "Si", "Si", "Si", "Si", "Ta", "Ta", "Ta", "Ta", "Ta", "Ta", "Ta", "Ta", "Ta", "Ta", "Ta", "Ta", "Si", "Si", "Si", "Si", "Si", "Si", "Ta", "Ta", "Ta", "Ta", "Ta", "Ta", "Ta", "Ta", "Ta"], "cartesian_positions_angstrom": [[-4.366, 8.064, -14.811], [-2.287, 3.717, -14.832], [-6.389, 12.452, -14.787], [-0.708, 5.905, -14.111], [-7.898, 10.253, -14.057], [-5.922, 5.839, -14.074], [-5.415, 10.264, -14.017], [-3.367, 5.842, -14.012], [-1.302, 1.551, -13.984], [-1.83, 8.009, -13.195], [-6.909, 8.017, -13.163], [0.281, 3.71, -13.138], [-4.328, 9.182, -12.066], [-1.98, 4.956, -12.068], [0.013, 0.86, -11.961], [-4.624, 6.321, -11.815], [0.543, 6.579, -11.825], [-6.616, 10.942, -11.817], [0.021, 4.322, -10.181], [-7.717, 9.758, -10.098], [1.561, 5.465, -10.084], [-6.154, 8.647, -10.105], [-4.692, 9.859, -10.024], [-1.479, 5.5, -10.022], [-3.051, 8.765, -9.947], [-3.104, 4.392, -9.922], [-4.614, 5.467, -9.865], [-6.196, 12.942, -9.822], [0.012, 3.255, -8.563], [-1.523, 2.178, -8.528], [1.505, 2.123, -8.513], [-1.523, 6.541, -8.495], [-6.167, 7.612, -8.495], [-4.616, 10.864, -8.478], [-3.071, 7.629, -8.455], [-3.058, 3.262, -8.435], [-4.614, 6.561, -8.416], [-6.18, 11.899, -8.355], [1.542, 5.448, -6.957], [0.004, 4.355, -6.984], [-7.715, 9.78, -6.939], [-1.531, 5.45, -6.946], [-4.615, 9.789, -6.93], [-6.165, 8.71, -6.946], [-4.61, 5.455, -6.894], [-3.065, 8.719, -6.912], [-3.069, 4.367, -6.91], [-0.017, -0.007, -6.88], [-4.618, 10.882, -5.388], [-6.159, 7.622, -5.397], [-1.532, 6.529, -5.392], [-3.074, 3.267, -5.383], [-4.615, 6.537, -5.373], [-3.072, 7.619, -5.384], [-7.705, 10.88, -5.395], [-6.164, 11.962, -5.367], [-1.541, 2.177, -5.402], [-0.001, 3.269, -5.417], [-6.157, 8.708, -3.848], [-4.618, 9.796, -3.848], [-3.079, 4.354, -3.848], [-1.539, 5.442, -3.848], [-3.079, 8.708, -3.848], [-4.618, 5.442, -3.848], [-9.236, 8.708, -3.848], [-7.696, 9.796, -3.848], [0.0, 4.354, -3.848], [1.539, 5.442, -3.848], [-4.618, 10.884, -2.309], [-6.157, 7.619, -2.309], [-1.539, 6.531, -2.309], [-3.079, 3.265, -2.309], [-4.618, 6.531, -2.309], [-3.079, 7.619, -2.309], [-7.696, 10.884, -2.309], [-6.157, 11.973, -2.309], [-1.539, 2.177, -2.309], [0.0, 3.265, -2.309], [-6.157, 8.708, -0.77], [-4.618, 9.796, -0.77], [-3.079, 4.354, -0.77], [-1.539, 5.442, -0.77], [-3.079, 8.708, -0.77], [-4.618, 5.442, -0.77], [-9.236, 8.708, -0.77], [-7.696, 9.796, -0.77], [0.0, 4.354, -0.77], [1.539, 5.442, -0.77], [-4.618, 10.884, 0.77], [-6.157, 7.619, 0.77], [-1.539, 6.531, 0.77], [-3.079, 3.265, 0.77], [-4.618, 6.531, 0.77], [-3.079, 7.619, 0.77], [-7.696, 10.884, 0.77], [-6.157, 11.973, 0.77], [-1.539, 2.177, 0.77], [0.0, 3.265, 0.77], [-6.157, 8.708, 2.309], [-4.618, 9.796, 2.309], [-3.079, 4.354, 2.309], [-1.539, 5.442, 2.309], [-3.079, 8.708, 2.309], [-4.618, 5.442, 2.309], [-9.236, 8.708, 2.309], [-7.696, 9.796, 2.309], [0.0, 4.354, 2.309], [1.539, 5.442, 2.309], [-4.618, 10.884, 3.848], [-6.157, 7.619, 3.848], [-1.539, 6.531, 3.848], [-3.079, 3.265, 3.848], [-4.618, 6.531, 3.848], [-3.079, 7.619, 3.848], [-7.696, 10.884, 3.848], [-6.157, 11.973, 3.848], [-1.539, 2.177, 3.848], [0.0, 3.265, 3.848], [-6.159, 8.708, 5.402], [-4.619, 9.8, 5.418], [-3.08, 4.351, 5.388], [-1.542, 5.445, 5.397], [-3.088, 8.703, 5.396], [-4.625, 5.432, 5.368], [-9.229, 8.706, 5.393], [-7.693, 9.798, 5.384], [0.002, 4.36, 5.374], [1.544, 5.442, 5.384], [-4.636, 6.524, 6.882], [1.547, 2.19, 6.911], [-1.528, 2.188, 6.913], [0.006, 3.278, 6.895], [-1.548, 6.533, 6.947], [-3.077, 3.259, 6.93], [-6.15, 11.981, 6.946], [-3.099, 7.604, 6.94], [-4.616, 10.886, 6.985], [-6.157, 7.625, 6.958], [-4.643, 5.37, 8.357], [0.001, 4.384, 8.418], [-7.679, 9.792, 8.437], [1.544, 5.452, 8.456], [-3.079, 4.334, 8.479], [-1.551, 5.435, 8.496], [-9.222, 8.717, 8.496], [-3.115, 8.654, 8.515], [-6.143, 8.709, 8.53], [-4.608, 9.786, 8.565], [-4.659, 6.412, 9.825], [0.0, 3.29, 9.868], [1.509, 2.215, 9.924], [-1.515, 2.233, 9.95], [-6.1, 12.03, 10.025], [-3.155, 3.33, 10.025], [-1.538, 6.471, 10.106], [-6.138, 7.644, 10.087], [-3.101, 7.581, 10.1], [-4.599, 10.854, 10.183], [-2.004, 8.766, 11.821], [-7.156, 8.756, 11.829], [-0.012, 4.149, 11.817], [-4.608, 7.391, 11.965], [-6.6, 11.49, 12.071], [-2.792, 2.657, 12.068], [-4.34, 10.246, 13.143], [-2.296, 5.844, 13.167], [-0.297, 1.477, 13.199], [-5.921, 8.086, 13.99], [1.243, 3.664, 14.013], [-3.88, 3.736, 14.022], [-1.309, 3.664, 14.078], [-3.284, 8.079, 14.063], [-8.407, 8.083, 14.115], [-4.852, 5.924, 14.794], [-6.911, 10.249, 14.837], [0.247, 5.887, 14.81], [-7.192, 7.275, 16.219], [-0.037, 2.912, 16.219], [-2.072, 7.275, 16.207], [2.594, 4.456, 16.233], [-2.537, 4.459, 16.218], [-4.566, 8.814, 16.212], [-6.924, 10.2, 17.645], [0.242, 5.839, 17.627], [-4.854, 5.865, 17.63], [-8.461, 8.026, 18.344], [-1.29, 3.671, 18.346], [-3.316, 8.04, 18.346], [1.276, 3.67, 18.426], [-3.844, 3.679, 18.43], [-5.882, 8.034, 18.424], [-0.268, 1.482, 19.134], [-2.3, 5.859, 19.149], [-4.349, 10.207, 19.133], [-6.705, 11.623, 20.552], [-2.585, 2.924, 20.569], [-4.629, 7.272, 20.554], [0.029, 4.463, 20.554], [-2.002, 8.813, 20.563], [-7.15, 8.814, 20.534]]}}, {"contact_face": "(110)", "contact_strains_percent": [6.6, -4.9], "area_angstrom2": 67.0, "formula": "C71Si88Ta34", "electron_barrier_eV": 0.49, "hole_barrier_eV": 1.73, "interface_energy_J_per_m2": 2.72, "rough_electron_barriers_at_the_semiconductors_upper_and_lower_faces_from_the_field_in_its_middle_eV": [0.41, 0.58], "k_mesh": [6, 2, 1], "largest_force_eV_per_angstrom": 0.119, "relaxation_settled": true, "thickest_mixed_layer_angstrom": 0.0, "contact_atoms": 52, "contact_atoms_over_3.6_angstrom_from_the_semiconductors": 32, "structure_from_the_learned_potential": {"lattice_angstrom": [[3.079, 4.354, 0.0], [-9.236, 8.707, 0.0], [2.461, -2.284, 34.768]], "species": ["Ta", "Ta", "Ta", "Si", "Si", "Si", "Si", "Si", "Si", "Ta", "Ta", "Ta", "Ta", "Ta", "Ta", "Ta", "Ta", "Ta", "C", "Si", "Si", "C", "C", "C", "C", "Si", "Si", "C", "Si", "C", "Si", "C", "Si", "Si", "C", "Si", "Si", "C", "C", "Si", "C", "Si", "C", "Si", "C", "Si", "C", "Si", "C", "Si", "C", "Si", "C", "Si", "C", "Si", "C", "Si", "C", "Si", "C", "Si", "C", "Si", "C", "Si", "C", "Si", "C", "Si", "C", "Si", "C", "Si", "C", "Si", "C", "Si", "C", "Si", "C", "Si", "C", "Si", "C", "Si", "C", "Si", "C", "Si", "C", "Si", "C", "Si", "C", "Si", "C", "Si", "C", "Si", "C", "Si", "C", "Si", "C", "Si", "C", "Si", "C", "Si", "C", "Si", "C", "Si", "C", "Si", "C", "Si", "C", "Si", "C", "Si", "Si", "Si", "C", "Si", "C", "C", "C", "C", "Si", "Si", "Si", "C", "C", "C", "C", "Si", "Si", "Si", "C", "C", "C", "Si", "Si", "Si", "C", "Si", "C", "C", "Si", "Si", "C", "C", "Si", "C", "Si", "C", "Si", "Si", "Ta", "Si", "Si", "Si", "Si", "Si", "Ta", "Ta", "Ta", "Ta", "Ta", "Ta", "Ta", "Ta", "Ta", "Ta", "Ta", "Ta", "Si", "Si", "Si", "Si", "Si", "Si", "Ta", "Ta", "Ta", "Ta", "Ta", "Ta", "Ta", "Ta", "Ta"], "cartesian_positions_angstrom": [[1.375, 3.708, -13.347], [-3.811, 3.715, -13.355], [-5.792, 8.091, -13.274], [0.218, 5.818, -12.662], [-1.263, 3.721, -12.624], [-8.328, 8.119, -12.548], [-3.239, 8.107, -12.544], [-6.904, 10.232, -12.481], [-4.834, 5.868, -12.468], [-0.298, 1.53, -11.728], [-2.23, 5.883, -11.59], [-4.339, 10.282, -11.529], [-2.808, 2.922, -10.558], [-4.671, 7.469, -10.476], [-6.631, 11.848, -10.457], [0.024, 4.305, -10.389], [-6.995, 8.847, -10.29], [-2.054, 8.793, -10.275], [1.66, 5.539, -9.952], [-4.612, 10.879, -8.621], [-1.569, 6.467, -8.582], [-3.111, 7.611, -8.572], [-6.129, 7.66, -8.546], [-3.106, 3.24, -8.472], [-6.113, 12.015, -8.41], [-1.434, 2.159, -8.393], [1.511, 2.224, -8.368], [0.0, 3.314, -8.404], [-4.641, 6.46, -8.312], [-4.604, 9.799, -7.007], [-3.105, 8.673, -6.98], [-1.562, 5.429, -6.963], [-6.139, 8.715, -6.977], [-3.077, 4.31, -6.947], [-7.681, 9.79, -6.897], [0.009, 0.003, -6.91], [0.001, 4.373, -6.913], [1.542, 5.441, -6.874], [-4.626, 5.376, -6.856], [-4.611, 10.883, -5.418], [-6.153, 7.627, -5.416], [-1.55, 6.528, -5.404], [-3.081, 3.257, -5.39], [-4.625, 6.529, -5.363], [-3.091, 7.614, -5.409], [-7.69, 10.896, -5.368], [-6.148, 11.971, -5.382], [-1.534, 2.185, -5.362], [0.002, 3.274, -5.376], [-6.157, 8.708, -3.848], [-4.618, 9.796, -3.848], [-3.079, 4.354, -3.848], [-1.539, 5.442, -3.848], [-3.079, 8.708, -3.848], [-4.618, 5.442, -3.848], [-9.236, 8.708, -3.848], [-7.696, 9.796, -3.848], [0.0, 4.354, -3.848], [1.539, 5.442, -3.848], [-4.618, 10.884, -2.309], [-6.157, 7.619, -2.309], [-1.539, 6.531, -2.309], [-3.079, 3.265, -2.309], [-4.618, 6.531, -2.309], [-3.079, 7.619, -2.309], [-7.696, 10.884, -2.309], [-6.157, 11.973, -2.309], [-1.539, 2.177, -2.309], [0.0, 3.265, -2.309], [-6.157, 8.708, -0.77], [-4.618, 9.796, -0.77], [-3.079, 4.354, -0.77], [-1.539, 5.442, -0.77], [-3.079, 8.708, -0.77], [-4.618, 5.442, -0.77], [-9.236, 8.708, -0.77], [-7.696, 9.796, -0.77], [0.0, 4.354, -0.77], [1.539, 5.442, -0.77], [-4.618, 10.884, 0.77], [-6.157, 7.619, 0.77], [-1.539, 6.531, 0.77], [-3.079, 3.265, 0.77], [-4.618, 6.531, 0.77], [-3.079, 7.619, 0.77], [-7.696, 10.884, 0.77], [-6.157, 11.973, 0.77], [-1.539, 2.177, 0.77], [0.0, 3.265, 0.77], [-6.157, 8.708, 2.309], [-4.618, 9.796, 2.309], [-3.079, 4.354, 2.309], [-1.539, 5.442, 2.309], [-3.079, 8.708, 2.309], [-4.618, 5.442, 2.309], [-9.236, 8.708, 2.309], [-7.696, 9.796, 2.309], [0.0, 4.354, 2.309], [1.539, 5.442, 2.309], [-4.618, 10.884, 3.848], [-6.157, 7.619, 3.848], [-1.539, 6.531, 3.848], [-3.079, 3.265, 3.848], [-4.618, 6.531, 3.848], [-3.079, 7.619, 3.848], [-7.696, 10.884, 3.848], [-6.157, 11.973, 3.848], [-1.539, 2.177, 3.848], [0.0, 3.265, 3.848], [-6.16, 8.699, 5.397], [-4.619, 9.788, 5.397], [-3.078, 4.364, 5.385], [-1.536, 5.45, 5.394], [-3.078, 8.705, 5.398], [-4.619, 5.447, 5.399], [-9.236, 8.7, 5.382], [-7.699, 9.788, 5.39], [0.002, 4.357, 5.383], [1.541, 5.44, 5.37], [-1.538, 2.186, 6.887], [-6.16, 11.951, 6.916], [1.534, 2.163, 6.93], [-1.531, 6.543, 6.936], [-4.619, 6.532, 6.948], [0.002, 3.267, 6.922], [-4.621, 10.862, 6.947], [-3.073, 3.284, 6.928], [-6.165, 7.606, 6.947], [-3.076, 7.622, 6.953], [1.541, 5.45, 8.392], [3.069, 4.336, 8.432], [0.01, 4.365, 8.456], [-3.071, 4.389, 8.462], [-7.705, 9.767, 8.475], [-1.525, 5.467, 8.487], [-4.625, 9.765, 8.503], [-4.618, 5.453, 8.506], [-6.167, 8.676, 8.5], [-3.076, 8.703, 8.506], [-1.548, 2.216, 9.897], [-6.161, 11.895, 9.954], [0.008, 3.242, 9.994], [-3.075, 3.312, 10.007], [-7.706, 10.849, 10.015], [-1.522, 6.571, 10.036], [-4.623, 10.831, 10.057], [-6.172, 7.568, 10.056], [-4.619, 6.53, 10.063], [-3.072, 7.628, 10.08], [1.539, 5.394, 11.243], [-0.008, 0.0, 11.363], [-3.048, 4.448, 11.501], [-1.488, 5.468, 11.525], [-7.688, 9.715, 11.528], [0.007, 4.327, 11.546], [-4.659, 9.724, 11.59], [-6.158, 8.595, 11.636], [-4.606, 5.489, 11.673], [-3.096, 8.678, 11.665], [-4.455, 6.754, 13.181], [-1.419, 1.442, 13.231], [-7.942, 10.235, 13.352], [-1.114, 5.928, 13.381], [-4.771, 10.18, 13.43], [-6.368, 12.219, 13.552], [-2.564, 3.653, 13.633], [-2.175, 8.179, 14.241], [0.113, 3.666, 14.301], [-6.712, 8.02, 14.325], [-0.122, 0.718, 15.626], [-6.616, 10.78, 15.615], [-4.608, 6.557, 15.742], [0.484, 6.503, 15.714], [-2.264, 5.167, 15.674], [-4.224, 9.439, 15.806], [-1.902, 7.989, 17.006], [0.153, 3.625, 17.054], [-6.965, 7.951, 17.044], [-4.42, 7.974, 17.925], [-2.406, 3.646, 17.836], [-6.498, 12.31, 17.789], [-5.943, 5.796, 17.958], [-0.868, 5.811, 17.901], [-8.013, 10.15, 17.835], [-5.46, 10.159, 18.661], [-3.394, 5.808, 18.717], [-1.36, 1.447, 18.627], [-3.027, 8.654, 20.111], [-1.003, 4.312, 20.052], [-8.185, 8.663, 19.984], [-5.827, 7.296, 20.081], [-0.678, 7.306, 20.072], [1.328, 2.925, 19.983]]}, "structure_relaxed_in_r2scan": {"lattice_angstrom": [[3.079, 4.354, 0.0], [-9.236, 8.707, 0.0], [2.477, -2.31, 34.707]], "species": ["Ta", "Ta", "Ta", "Si", "Si", "Si", "Si", "Si", "Si", "Ta", "Ta", "Ta", "Ta", "Ta", "Ta", "Ta", "Ta", "Ta", "C", "Si", "Si", "C", "C", "C", "C", "Si", "Si", "C", "Si", "C", "Si", "C", "Si", "Si", "C", "Si", "Si", "C", "C", "Si", "C", "Si", "C", "Si", "C", "Si", "C", "Si", "C", "Si", "C", "Si", "C", "Si", "C", "Si", "C", "Si", "C", "Si", "C", "Si", "C", "Si", "C", "Si", "C", "Si", "C", "Si", "C", "Si", "C", "Si", "C", "Si", "C", "Si", "C", "Si", "C", "Si", "C", "Si", "C", "Si", "C", "Si", "C", "Si", "C", "Si", "C", "Si", "C", "Si", "C", "Si", "C", "Si", "C", "Si", "C", "Si", "C", "Si", "C", "Si", "C", "Si", "C", "Si", "C", "Si", "C", "Si", "C", "Si", "C", "Si", "C", "Si", "Si", "Si", "C", "Si", "C", "C", "C", "C", "Si", "Si", "Si", "C", "C", "C", "C", "Si", "Si", "Si", "C", "C", "C", "Si", "Si", "Si", "C", "Si", "C", "C", "Si", "Si", "C", "C", "Si", "C", "Si", "C", "Si", "Si", "Ta", "Si", "Si", "Si", "Si", "Si", "Ta", "Ta", "Ta", "Ta", "Ta", "Ta", "Ta", "Ta", "Ta", "Ta", "Ta", "Ta", "Si", "Si", "Si", "Si", "Si", "Si", "Ta", "Ta", "Ta", "Ta", "Ta", "Ta", "Ta", "Ta", "Ta"], "cartesian_positions_angstrom": [[1.372, 3.764, -13.337], [-3.811, 3.766, -13.33], [-5.801, 8.138, -13.227], [0.197, 5.862, -12.632], [-1.272, 3.76, -12.617], [-8.339, 8.173, -12.52], [-3.228, 8.13, -12.519], [-6.905, 10.282, -12.442], [-4.844, 5.916, -12.44], [-0.283, 1.591, -11.74], [-2.246, 5.884, -11.582], [-4.332, 10.314, -11.545], [-2.768, 2.982, -10.506], [-4.641, 7.513, -10.445], [-6.593, 11.893, -10.42], [0.025, 4.321, -10.399], [-6.994, 8.851, -10.308], [-2.042, 8.82, -10.292], [1.674, 5.518, -9.968], [-4.612, 10.894, -8.635], [-1.566, 6.454, -8.613], [-3.096, 7.61, -8.564], [-6.14, 7.675, -8.534], [-3.109, 3.238, -8.45], [-6.128, 12.015, -8.381], [-1.438, 2.159, -8.381], [1.504, 2.208, -8.382], [-0.007, 3.293, -8.407], [-4.649, 6.438, -8.317], [-4.603, 9.802, -7.011], [-3.108, 8.669, -6.979], [-1.558, 5.427, -6.972], [-6.139, 8.722, -6.976], [-3.074, 4.318, -6.94], [-7.684, 9.79, -6.887], [0.009, 0.01, -6.899], [-0.006, 4.367, -6.918], [1.537, 5.437, -6.876], [-4.628, 5.377, -6.849], [-4.609, 10.884, -5.427], [-6.149, 7.628, -5.41], [-1.55, 6.527, -5.415], [-3.081, 3.258, -5.386], [-4.625, 6.53, -5.361], [-3.092, 7.612, -5.403], [-7.69, 10.899, -5.369], [-6.148, 11.972, -5.376], [-1.538, 2.186, -5.365], [-0.001, 3.272, -5.375], [-6.157, 8.708, -3.848], [-4.618, 9.796, -3.848], [-3.079, 4.354, -3.848], [-1.539, 5.442, -3.848], [-3.079, 8.708, -3.848], [-4.618, 5.442, -3.848], [-9.236, 8.708, -3.848], [-7.696, 9.796, -3.848], [0.0, 4.354, -3.848], [1.539, 5.442, -3.848], [-4.618, 10.884, -2.309], [-6.157, 7.619, -2.309], [-1.539, 6.531, -2.309], [-3.079, 3.265, -2.309], [-4.618, 6.531, -2.309], [-3.079, 7.619, -2.309], [-7.696, 10.884, -2.309], [-6.157, 11.973, -2.309], [-1.539, 2.177, -2.309], [0.0, 3.265, -2.309], [-6.157, 8.708, -0.77], [-4.618, 9.796, -0.77], [-3.079, 4.354, -0.77], [-1.539, 5.442, -0.77], [-3.079, 8.708, -0.77], [-4.618, 5.442, -0.77], [-9.236, 8.708, -0.77], [-7.696, 9.796, -0.77], [0.0, 4.354, -0.77], [1.539, 5.442, -0.77], [-4.618, 10.884, 0.77], [-6.157, 7.619, 0.77], [-1.539, 6.531, 0.77], [-3.079, 3.265, 0.77], [-4.618, 6.531, 0.77], [-3.079, 7.619, 0.77], [-7.696, 10.884, 0.77], [-6.157, 11.973, 0.77], [-1.539, 2.177, 0.77], [0.0, 3.265, 0.77], [-6.157, 8.708, 2.309], [-4.618, 9.796, 2.309], [-3.079, 4.354, 2.309], [-1.539, 5.442, 2.309], [-3.079, 8.708, 2.309], [-4.618, 5.442, 2.309], [-9.236, 8.708, 2.309], [-7.696, 9.796, 2.309], [0.0, 4.354, 2.309], [1.539, 5.442, 2.309], [-4.618, 10.884, 3.848], [-6.157, 7.619, 3.848], [-1.539, 6.531, 3.848], [-3.079, 3.265, 3.848], [-4.618, 6.531, 3.848], [-3.079, 7.619, 3.848], [-7.696, 10.884, 3.848], [-6.157, 11.973, 3.848], [-1.539, 2.177, 3.848], [0.0, 3.265, 3.848], [-6.162, 8.697, 5.4], [-4.622, 9.788, 5.398], [-3.079, 4.364, 5.385], [-1.537, 5.45, 5.392], [-3.081, 8.706, 5.398], [-4.621, 5.448, 5.402], [-9.238, 8.702, 5.38], [-7.7, 9.788, 5.388], [0.002, 4.358, 5.382], [1.54, 5.442, 5.368], [-1.538, 2.189, 6.885], [-6.164, 11.953, 6.914], [1.532, 2.164, 6.926], [-1.533, 6.546, 6.932], [-4.624, 6.534, 6.953], [0.001, 3.27, 6.919], [-4.627, 10.862, 6.948], [-3.075, 3.286, 6.925], [-6.169, 7.604, 6.952], [-3.079, 7.623, 6.953], [1.539, 5.456, 8.388], [3.064, 4.342, 8.429], [0.01, 4.374, 8.453], [-3.073, 4.393, 8.458], [-7.708, 9.767, 8.467], [-1.528, 5.473, 8.48], [-4.634, 9.762, 8.502], [-4.623, 5.453, 8.515], [-6.174, 8.672, 8.511], [-3.084, 8.704, 8.508], [-1.544, 2.224, 9.893], [-6.165, 11.901, 9.946], [0.005, 3.254, 9.976], [-3.073, 3.321, 9.992], [-7.716, 10.863, 9.994], [-1.518, 6.577, 10.026], [-4.636, 10.825, 10.06], [-6.187, 7.561, 10.068], [-4.631, 6.53, 10.079], [-3.079, 7.627, 10.073], [1.525, 5.396, 11.224], [-0.019, 0.026, 11.341], [-3.024, 4.446, 11.496], [-1.481, 5.482, 11.517], [-7.704, 9.743, 11.496], [0.005, 4.334, 11.538], [-4.681, 9.714, 11.592], [-6.204, 8.604, 11.66], [-4.602, 5.476, 11.716], [-3.112, 8.678, 11.658], [-4.424, 6.705, 13.261], [-1.411, 1.45, 13.21], [-7.937, 10.271, 13.326], [-1.125, 5.978, 13.369], [-4.724, 10.218, 13.422], [-6.325, 12.25, 13.534], [-2.617, 3.625, 13.616], [-2.217, 8.274, 14.181], [0.1, 3.702, 14.268], [-6.699, 8.036, 14.323], [-0.082, 0.718, 15.601], [-6.597, 10.768, 15.599], [-4.575, 6.547, 15.853], [0.489, 6.492, 15.738], [-2.25, 5.144, 15.622], [-4.171, 9.439, 15.818], [-1.852, 7.998, 17.008], [0.185, 3.63, 17.066], [-6.919, 7.935, 17.065], [-4.368, 8.002, 17.942], [-2.368, 3.667, 17.806], [-6.466, 12.327, 17.737], [-5.94, 5.777, 17.982], [-0.876, 5.797, 17.871], [-8.012, 10.137, 17.791], [-5.473, 10.167, 18.61], [-3.393, 5.813, 18.691], [-1.361, 1.447, 18.575], [-3.025, 8.677, 20.128], [-1.003, 4.324, 20.029], [-8.198, 8.68, 19.945], [-5.79, 7.308, 20.055], [-0.63, 7.292, 20.016], [1.374, 2.919, 19.915]]}}], "notes_on_the_results": {"notes": ["the search could add or remove atoms at the chemical potentials given, as if from a reservoir, and the interface energy includes what that gained; had the two crystals been their only source, with pure elements left over, the same cells would give 2.85 J/m², or less if those elements reacted in turn"]}, "run_times": ["structure search with the learned potential PET-MAD, 3 runs (145 to 200 atoms): 571 to 1,154 s each on 16 vCPUs (AMD EPYC, Intel Xeon).", "r²SCAN relaxation in our DFT code, 3 runs (145 to 200 atoms): 122 to 296 s each on 16 vCPUs (AMD EPYC, Intel Xeon).", "r²SCAN single point in our DFT code (145 atoms): 417 s on 16 vCPUs (AMD EPYC).", "r²SCAN single point in our DFT code, 2 runs (193 to 200 atoms): 114 to 269 s each on 16 vCPUs (AMD EPYC, Intel Xeon)."]}